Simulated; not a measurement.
{"formula": "Ba2Ag5Ga4", "space_group": "C2/m", "property": "plasma frequency and Fermi velocity", "method": {"name": "r²SCAN", "program": "The DFT code and BoltzTraP2 26.3.1", "known_error": "In our tests on 28 metals, its plasma frequencies missed the measured ones by 13% in the median and were mostly too high, most of all in the magnets Fe and FeSn, at 1.7 and 2.6 times the measured."}, "notes": ["BoltzTraP2 interpolated the bands from 4682 irreducible k-points. The sums over the Fermi surface are at 300 K, without spin–orbit coupling. The plasma frequency is Drude's, unscreened. All electrons are taken to have one mean free path λ, which isn't calculated. Correlations that make electrons heavier are left out."], "structure": {"cell": {"a": 13.287, "b": 5.955, "c": 8.472, "beta": 127.86}, "sites": [["Ba", "4i", 0.276, 0, 0.8403], ["Ag", "2a", 0, 0, 0], ["Ag", "8j", 0.0459, 0.2455, 0.3313], ["Ga", "4i", 0.2268, 0, 0.3846], ["Ga", "4i", 0.3866, 0, 0.3255]], "relaxed_in": "r²SCAN", "starting_structure": "a calculated one from the Alexandria database"}, "values": {"plasma_frequency_eV": 3.16, "rms_fermi_velocity_1e5_m_per_s": 4.44, "resistivity_times_mean_free_path_1e-16_ohm_m2": 23.5, "lowest_plasma_frequency_eV": 2.83, "highest_plasma_frequency_eV": 3.74, "resistivity_times_mean_free_path_along_best_axis_1e-16_ohm_m2": 17.8, "resistivity_times_mean_free_path_along_worst_axis_1e-16_ohm_m2": 28.2}, "ground_state": {"method": "r²SCAN", "program": "dft", "energy_above_hull_meV_per_atom": 111, "magnetic_order": "none"}, "notes_on_the_results": {"notes": ["The plasma frequency is 3.74 eV at 11° from a and 2.83 across that direction, with a root mean square of 3.16. On their own k-mesh, these sums have 0.47 states per eV and atom at the Fermi level.", "The resistivity times λ is 17.8 × 10⁻¹⁶ Ω m² at 11° from a, 27.7 at 11° from the normal to the ab plane and 28.2 along b, with a harmonic mean of 23.5."]}, "run_times": {"this_property": ["r²SCAN single point with band energies, 13 runs (11 atoms, 180 k-points): from 18 s (bands at 82 k-points) to 2.0 min (bands at 216 k-points) on 16 vCPUs (Intel Xeon), summing to 13 min.", "BoltzTraP2, band interpolation and Boltzmann transport, 4 runs (11 atoms, 5 bands): from 3 s (82 irreducible k-points) to 11 s (1,614 irreducible k-points) on 4 vCPUs (Intel Xeon), summing to 22 s.", "BoltzTraP2, band interpolation and Boltzmann transport (11 atoms, 5 bands, 4,682 irreducible k-points): 44 s on 32 vCPUs (AMD EPYC).", "Together these used 3.8 vCPU-hours."]}}